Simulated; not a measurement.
{"formula": "Rb3NaAg2Sb2", "space_group": "Pm", "property": "effective masses", "method": {"name": "r²SCAN+rVV10 without spin–orbit coupling or phonons, as the bare bands' conductivity masses, averaged over each edge's carriers at 300 K", "program": "The DFT code and BoltzTraP2 26.3.1", "known_error": "In our tests against HSE06 with spin–orbit coupling, r²SCAN's mean masses were 8% off for the electrons of 12 semiconductors and 13% off for the holes of nine, which were mostly too light."}, "notes": ["A carrier's mass is the harmonic mean over directions.", "The distance to the next band is the least at one k-point, among the states within 0.1 eV of the edge.", "Spin–orbit coupling on its heavy atoms can change the masses markedly.", "Coordinates of k are in the reciprocal axes of the conventional cell.", "The remaining notes are on the crystal's structure and ground state.", "The gap in r²SCAN+rVV10 is typically 20 to 30% too narrow, by our tests."], "values": {"electron_mass_mₑ": 0.36, "electron_masses_by_direction_mₑ": {"along b": 0.18, "at 9° from [10−1]": 0.6, "at 14° from [101]": 0.88}, "electron_density_of_states_mass_mₑ": 0.43, "effective_density_of_conduction_states_at_300_K_per_cm3": 7.1e+18, "conduction_bottom_at": "Γ", "distance_to_the_next_conduction_band_eV": 0.35, "hole_mass_mₑ": 2.7, "hole_masses_by_direction_mₑ": {"at 7° from the normal to the ab plane": 1.6, "along b": 3.0, "at 7° from a": 6.1}, "hole_density_of_states_mass_mₑ": 3.5, "effective_density_of_valence_states_at_300_K_per_cm3": 1.6e+20, "valence_top_at": "zone-boundary point k = (0.5, 0, −0.5)", "distance_to_the_next_valence_band_eV": 0.21}, "structure": {"cell": {"a": 6.447, "b": 6.161, "c": 7.113, "beta": 103.3}, "sites": [["Rb", "1a", 0, 0, 0], ["Rb", "1a", 0.3707, 0, 0.6761], ["Rb", "1b", 0.1056, 0.5, 0.3576], ["Na", "1b", 0.7384, 0.5, 0.6705], ["Ag", "2c", 0.5543, 0.2447, 0.1935], ["Sb", "1a", 0.8134, 0, 0.4631], ["Sb", "1b", 0.3323, 0.5, 0.9114]], "relaxed_in": "r²SCAN+rVV10", "starting_structure": "a calculated one from the Open Quantum Materials Database"}, "ground_state": {"method": "r²SCAN+rVV10", "program": "dft", "energy_above_hull_meV_per_atom": 29, "magnetic_order": "none"}, "run_times": {"this_property": ["r²SCAN+rVV10 single point with band energies, 6 runs (8 atoms, 36 k-points): from 12 s to 27 s (both of those: bands at 320 k-points) on 16 vCPUs, summing to 1.8 min.", "BoltzTraP2, band interpolation and Boltzmann transport (8 atoms, 6 bands, 737 irreducible k-points): 35 s on 4 vCPUs (AMD EPYC).", "Together these used 32 vCPU-minutes."]}}